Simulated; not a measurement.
{"material": "amorphous Sb₄₇Ge₁₈S₃₅", "family": "selector and phase-change alloys", "design": {"base": "Sb", "second": "S", "second_percent": 35, "third": "Ge", "third_percent": 18, "fourth": null, "fourth_percent": 0}, "nominal_atomic_percent": {"Ge": 18.0, "S": 35.0, "Sb": 47.0}, "method": "One cell of this glass, which learned potentials quenched from the melt and DFT then relaxed. One cell's values scatter about the glass's. The melts were cooled under a load, which was chosen to bring six trial glasses near their measured densities. So fast a quench leaves more disorder than a real glass has, and the composition may really crystallise or unmix. VASP then calculated the cells in r²SCAN+rVV10 at one k-point, without spin. A cell counts as relaxed if no force is over 0.15 eV/Å. A learned potential proposes how the ions follow a strain or a field, and directions in which it slides are pinned. That can leave one cell's modulus a fifth too high. The moduli are Voigt's averages, an upper bound. Neighbours are counted within 0.4 Å of the sum of their covalent radii but not across four-membered rings, and their means are over the atoms. The mean bond length averages each kind of bond's median. The formation energy is from the elements' crystals and molecules, whose runs had their own cutoff and k-meshes, with no correction. The electrons' responses are plain r²SCAN's. The spectrum is of independent electrons on a finer mesh, with the empty bands raised by HSE06's shift. Tauc's line is fitted where α is 100,000 to 400,000 per cm. The index is at 1550 nm, from that spectrum alone. The index leaves out the defects' absorption, below the Tauc gap or under 0.25 eV in r²SCAN. A nearly gapless cell's index can be a fifth from the others'.", "check_against_measurements": {"summary": "Against measurements on chalcogenide films and glasses, this method's mean error, and its root-mean-square error in a change, were: density 3% low and 4% (32 cases, and 1 with no value); Young's modulus 14% low and 20% (32 cases); index 7% high and 11% (18 cases); dielectric constant κ 4% high and 24% (8 cases, and 2 with no value); Tauc gap 22% low and 29% (27 cases). Over amorphous materials of all sorts, they were 1% high and 2% for 50 bond lengths, and 1% high and 13% for 53 coordination numbers. Between like materials the Tauc gap did no better than predicting no change. There were too few cases to judge dielectric constant κ. No formation energy or thermal conductivity was compared.", "properties": {"density": {"bar": "met", "least_change_taken_as_resolved": "10%"}, "Young's modulus": {"bar": "missed, with an error in a change of 20%, against a bar of 13% and 44% for predicting no change", "least_change_taken_as_resolved": "22%"}, "refractive index": {"bar": "missed, with an error in a change of 11%, against a bar of 3.5% and 22% for predicting no change", "least_change_taken_as_resolved": "13%"}, "mean bond length": {"bar": "missed, with an error in a change of 2.7% among films, against a bar of 2% and 22% for predicting no change", "least_change_taken_as_resolved": "4%"}, "mean coordination number": {"bar": "missed, with an error in a change of 13% (15% among films), against a bar of 10% and 69% for predicting no change", "least_change_taken_as_resolved": "17%"}}, "failed": {"Tauc gap, between like materials": "an error in a change of 29%, against a bar of 9% and 24% for predicting no change"}}, "atoms_in_the_cell": {"Ge": 18, "S": 34, "Sb": 46}, "density_g_per_cm3": 4.804, "youngs_modulus_gpa": 27.365, "mean_coordination": 2.878, "mean_bond_length_angstrom": 2.607, "formation_energy_ev_per_atom": -0.053, "refractive_index": 4.223, "tauc_gap_ev": 0.626, "bulk_modulus_gpa": 19.717, "shear_modulus_gpa": 10.785, "hse06_gap_between_levels_at_gamma_ev": 0.854, "failures": ["It gave no response to a field. The electrons didn't reach self-consistency."], "structure_from_the_learned_potential": {"cubic_cell_side_angstrom": 13.95, "positions_angstrom": {"Ge": [[5.459, 7.221, 7.973], [13.394, 4.237, 1.325], [5.316, 1.607, 11.241], [6.402, 12.462, 10.301], [7.942, 13.455, 5.936], [0.918, 12.303, 5.821], [5.222, 7.735, 0.99], [7.972, 1.538, 3.812], [1.516, 0.268, 8.653], [10.802, 0.948, 11.097], [2.929, 5.079, 9.728], [1.581, 3.698, 11.319], [8.783, 13.796, 12.377], [0.036, 0.048, 2.962], [1.313, 8.091, 3.621], [6.923, 5.047, 10.591], [12.767, 4.587, 9.335], [10.717, 1.121, 2.192]], "S": [[11.971, 2.495, 0.673], [1.011, 12.704, 12.172], [10.464, 10.738, 5.53], [12.978, 13.11, 1.141], [9.251, 7.759, 7.176], [6.41, 13.677, 12.366], [4.315, 3.888, 0.996], [9.156, 11.891, 13.559], [1.754, 8.962, 12.396], [6.552, 8.318, 9.655], [6.143, 1.605, 2.554], [13.739, 11.987, 3.956], [7.033, 6.609, 0.185], [6.028, 8.547, 6.235], [2.266, 8.519, 5.537], [11.265, 1.892, 7.373], [5.872, 0.602, 9.208], [8.776, 1.111, 0.316], [4.273, 11.643, 10.67], [3.017, 12.402, 5.265], [12.437, 1.37, 4.067], [7.419, 2.892, 11.338], [0.12, 10.757, 7.195], [1.983, 5.931, 3.105], [6.255, 12.076, 5.717], [4.13, 3.737, 8.325], [8.976, 13.469, 3.93], [4.282, 3.448, 4.678], [2.487, 9.376, 2.202], [0.34, 0.344, 6.678], [9.088, 12.975, 7.744], [9.448, 3.009, 3.081], [5.488, 7.627, 3.209], [7.353, 1.673, 5.958]], "Sb": [[6.673, 10.499, 7.682], [13.26, 0.794, 13.191], [3.21, 5.999, 0.411], [5.673, 11.802, 2.207], [9.374, 1.962, 8.951], [2.386, 1.251, 2.804], [11.576, 8.564, 11.287], [3.131, 13.918, 12.847], [10.506, 4.392, 12.69], [13.16, 7.51, 0.707], [11.355, 9.084, 7.096], [11.184, 10.272, 3.183], [3.998, 13.902, 7.361], [4.599, 5.712, 11.716], [4.242, 9.702, 3.991], [5.149, 10.217, 13.862], [3.187, 5.579, 5.296], [11.169, 4.893, 5.834], [0.716, 11.675, 9.462], [8.009, 3.386, 13.793], [8.592, 9.068, 3.209], [13.491, 6.034, 7.196], [1.149, 3.808, 6.315], [3.05, 12.709, 1.524], [11.51, 13.447, 6.927], [10.264, 10.4, 9.501], [13.244, 3.737, 4.037], [4.398, 8.503, 11.028], [8.952, 8.135, 0.481], [11.002, 5.745, 1.265], [8.945, 6.681, 5.004], [11.922, 12.733, 9.708], [5.846, 4.046, 2.925], [9.16, 6.385, 11.109], [0.363, 8.146, 10.533], [10.128, 4.764, 8.87], [12.626, 7.811, 3.562], [3.828, 11.183, 8.297], [6.392, 4.677, 7.953], [2.876, 7.605, 8.597], [11.912, 9.968, 13.727], [1.716, 2.258, 0.069], [13.581, 5.562, 11.685], [0.804, 10.82, 13.846], [7.773, 10.135, 12.558], [13.792, 2.135, 9.959]]}}, "structure_relaxed_by_dft": {"cubic_cell_side_angstrom": 14.035, "positions_angstrom": {"Ge": [[5.743, 7.416, 8.083], [13.524, 4.256, 1.212], [5.262, 1.567, 11.592], [6.352, 12.606, 10.412], [8.004, 13.662, 5.962], [0.947, 12.511, 5.85], [5.224, 7.775, 1.042], [8.037, 1.611, 3.784], [1.392, 0.291, 8.741], [10.988, 0.756, 11.171], [2.908, 5.196, 9.529], [1.748, 3.635, 11.237], [8.826, 13.76, 12.534], [0.034, 0.047, 2.964], [1.284, 8.14, 3.69], [6.877, 5.007, 10.787], [12.796, 4.561, 9.461], [10.803, 1.172, 2.219]], "S": [[12.077, 2.499, 0.66], [0.933, 12.594, 12.268], [10.523, 10.886, 5.458], [13.043, 13.147, 1.176], [9.484, 7.721, 7.043], [6.41, 13.673, 12.581], [4.492, 3.94, 0.882], [9.043, 11.947, 13.933], [1.74, 8.904, 12.516], [6.743, 8.559, 9.799], [6.198, 1.645, 2.538], [13.795, 12.118, 4.026], [7.026, 6.611, 0.289], [6.29, 8.722, 6.319], [1.991, 8.241, 5.748], [11.35, 1.911, 7.555], [5.699, 0.688, 9.456], [8.88, 1.105, 0.339], [4.245, 11.668, 10.732], [3.03, 12.78, 5.283], [12.566, 1.441, 4.073], [7.387, 2.846, 11.512], [0.239, 10.881, 7.173], [2.017, 6.001, 3.079], [6.242, 12.342, 5.854], [4.258, 3.961, 8.151], [8.983, 13.595, 3.922], [4.105, 3.438, 4.6], [2.456, 9.577, 2.413], [0.267, 0.426, 6.741], [9.158, 13.124, 7.755], [9.541, 3.082, 3.045], [5.473, 7.754, 3.274], [7.485, 1.816, 5.949]], "Sb": [[6.755, 10.725, 7.756], [13.361, 0.719, 13.35], [3.227, 6.011, 0.427], [5.647, 11.841, 2.275], [9.439, 1.919, 9.128], [2.394, 1.265, 2.698], [11.698, 8.465, 11.116], [3.061, 13.902, 12.911], [10.593, 4.333, 12.727], [13.139, 7.554, 0.64], [11.514, 9.119, 6.851], [11.246, 10.352, 3.096], [3.933, 0.115, 7.518], [4.467, 5.724, 11.709], [4.314, 9.852, 4.063], [5.093, 10.241, 14.005], [3.221, 5.743, 5.327], [11.229, 4.742, 5.804], [0.724, 11.728, 9.49], [8.127, 3.388, 13.915], [8.698, 9.049, 3.198], [13.425, 6.023, 7.274], [1.149, 3.983, 6.377], [2.991, 12.716, 1.545], [11.558, 13.571, 6.925], [10.386, 10.292, 9.343], [13.441, 3.778, 4.018], [4.569, 8.575, 11.093], [8.996, 8.103, 0.473], [11.057, 5.694, 1.209], [9.106, 6.593, 4.865], [11.982, 12.654, 9.664], [5.778, 4.06, 2.996], [9.18, 6.342, 11.218], [0.483, 8.077, 10.57], [10.126, 4.743, 8.987], [12.684, 7.896, 3.495], [3.853, 11.315, 8.335], [6.572, 4.823, 8.096], [3.152, 7.857, 8.62], [11.909, 9.968, 13.568], [1.747, 2.21, 0.013], [13.812, 5.454, 11.79], [0.72, 10.723, 13.902], [7.76, 10.175, 12.828], [13.767, 2.071, 10.152]]}}, "run_times": ["melt and quench on a learned NEP in LAMMPS, and an anneal on PET-MAD-S 1.6, 6 runs (98 to 102 atoms): 824 to 1,290 s each on 4 vCPUs (AMD EPYC, Intel Xeon).", "r²SCAN+rVV10 relaxation in VASP, 6 runs (98 to 102 atoms): 638 to 1,960 s each on 16 vCPUs (AMD EPYC).", "r²SCAN response to a field in VASP, with no result, 2 runs: 193 to 10,078 s each on 16 vCPUs (AMD EPYC).", "r²SCAN+rVV10 elastic constants in VASP, 6 runs (98 to 102 atoms): 623 to 1,404 s each on 16 vCPUs (AMD EPYC).", "HSE06 levels in VASP, 4 runs (98 to 102 atoms): 179 to 288 s each on 16 vCPUs (AMD EPYC).", "r²SCAN optical spectrum in VASP, 4 runs (98 to 102 atoms): 581 to 848 s each on 16 vCPUs (AMD EPYC).", "r²SCAN response to a field in VASP, 2 runs (102 atoms): 14,878 to 15,424 s each on 16 vCPUs (AMD EPYC)."]}